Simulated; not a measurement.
{"formula": "Pt3Zn", "space_group": "I4/mmm", "property": "plasma frequency and Fermi velocity", "method": {"name": "r²SCAN", "program": "The DFT code and BoltzTraP2 26.3.1", "known_error": "In our tests on 28 metals, its plasma frequencies missed the measured ones by 13% in the median and were mostly too high, most of all in the magnets Fe and FeSn, at 1.7 and 2.6 times the measured."}, "notes": ["BoltzTraP2 interpolated the bands from 1066 irreducible k-points. The sums over the Fermi surface are at 300 K, without spin–orbit coupling. The plasma frequency is Drude's, unscreened. All electrons are taken to have one mean free path λ, which isn't calculated. Correlations that make electrons heavier are left out."], "values": {"plasma_frequency_eV": 3.74, "rms_fermi_velocity_1e5_m_per_s": 3.32, "resistivity_times_mean_free_path_1e-16_ohm_m2": 13.0, "lowest_plasma_frequency_eV": 2.32, "highest_plasma_frequency_eV": 4.27, "resistivity_times_mean_free_path_along_best_axis_1e-16_ohm_m2": 9.77, "resistivity_times_mean_free_path_along_worst_axis_1e-16_ohm_m2": 39.7}, "structure": {"cell": {"a": 3.935, "c": 15.284}, "sites": [["Pt", "4c", 0, 0.5, 0], ["Pt", "4d", 0, 0.5, 0.25], ["Pt", "4e", 0, 0, 0.1243], ["Zn", "4e", 0, 0, 0.376]], "relaxed_in": "r²SCAN", "starting_structure": "a calculated one from the Alexandria database"}, "ground_state": {"method": "r²SCAN", "program": "dft", "energy_above_hull_meV_per_atom": 0, "magnetic_order": "none"}, "notes_on_the_results": {"notes": ["The plasma frequency is 4.27 eV in the ab plane and 2.32 along c, with a root mean square of 3.74. On their own k-mesh, these sums have 0.72 states per eV and atom at the Fermi level.", "The resistivity times λ is 9.77 × 10⁻¹⁶ Ω m² in the ab plane and 39.7 along c, with a harmonic mean of 13.0."]}, "run_times": {"this_property": ["r²SCAN single point with band energies, 2 runs (8 atoms, 400 k-points): 11 s (bands at 65 k-points) and 18 s (bands at 161 k-points) on 4 vCPUs (AMD EPYC).", "r²SCAN single point with band energies, 5 runs (8 atoms, 400 k-points): from 10 s (bands at 320 k-points) to 27 s (bands at 1,066 k-points) on 16 vCPUs (AMD EPYC), summing to 73 s.", "BoltzTraP2, band interpolation and Boltzmann transport, 4 runs (8 atoms, 7 bands): from 4 s (65 irreducible k-points) to 12 s (1,066 irreducible k-points) on 4 vCPUs (AMD EPYC), summing to 27 s.", "Together these used 23 vCPU-minutes."]}}